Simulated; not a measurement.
{"formula": "Ti3BBi", "space_group": "Cmcm", "property": "plasma frequency and Fermi velocity", "method": {"name": "r²SCAN", "program": "The DFT code and BoltzTraP2 26.3.1", "known_error": "In our tests on 28 metals, its plasma frequencies missed the measured ones by 13% in the median and were mostly too high, most of all in the magnets Fe and FeSn, at 1.7 and 2.6 times the measured."}, "notes": ["BoltzTraP2 interpolated the bands from 551 irreducible k-points. The sums over the Fermi surface are at 300 K, without spin–orbit coupling. The plasma frequency is Drude's, unscreened. All electrons are taken to have one mean free path λ, which isn't calculated. Correlations that make electrons heavier are left out."], "values": {"plasma_frequency_eV": 3.31, "rms_fermi_velocity_1e5_m_per_s": 3.19, "resistivity_times_mean_free_path_1e-16_ohm_m2": 15.3, "lowest_plasma_frequency_eV": 2.83, "highest_plasma_frequency_eV": 3.94, "resistivity_times_mean_free_path_along_best_axis_1e-16_ohm_m2": 11.0, "resistivity_times_mean_free_path_along_worst_axis_1e-16_ohm_m2": 21.1}, "structure": {"cell": {"a": 3.418, "b": 11.223, "c": 8.701}, "sites": [["Ti", "4c", 0, 0.0333, 0.25], ["Ti", "8f", 0, 0.3783, 0.0431], ["B", "4a", 0, 0, 0], ["Bi", "4c", 0, 0.747, 0.25]], "relaxed_in": "r²SCAN", "starting_structure": "a calculated one from the Open Quantum Materials Database"}, "ground_state": {"method": "r²SCAN", "program": "dft", "energy_above_hull_meV_per_atom": 88, "magnetic_order": "none"}, "notes_on_the_results": {"notes": ["The plasma frequency is 3.94 eV along a, 3.06 along c and 2.83 along b, with a root mean square of 3.31. On their own k-mesh, these sums have 0.69 states per eV and atom at the Fermi level.", "The resistivity times λ is 11.0 × 10⁻¹⁶ Ω m² along a, 17.4 along c and 21.1 along b, with a harmonic mean of 15.3."]}, "run_times": {"this_property": ["r²SCAN single point with band energies, 5 runs (10 atoms, 288 k-points): from 6 s (bands at 88 k-points) to 13 s (bands at 320 k-points) on 16 vCPUs (AMD EPYC), summing to 50 s.", "BoltzTraP2, band interpolation and Boltzmann transport, 3 runs (10 atoms, 7 bands): from 4 s (238 irreducible k-points) to 7 s (551 irreducible k-points) on 4 vCPUs (AMD EPYC), summing to 16 s.", "Together these used 14 vCPU-minutes."]}}